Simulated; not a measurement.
{"property": "core-level binding energies and their shifts (XPS)", "surface": "Si(100)-(2×1), with one H on each dimer atom", "species": "SiCl2 (silicon dichloride), after a reaction on the surface. Its Si is bonded to 2 Si of the surface. It has gone into one of the slab's bonds. Within the slab 1 Si–Si bond opened.", "structure_from": "r²SCAN+rVV10 in our DFT code relaxed it, after a search with a learned potential. That search was for the whole adsorbate and met this product on the way, so other products may lie lower, and the barrier to it wasn't calculated. In that functional it lies at -0.97 eV from the clean slab and the free adsorbate.", "series": ["Core levels of the products of the adsorption of SiCl2 on the metals, nitrides and oxides that meet in selective deposition, changing the surface", "Core levels of the products of the adsorption of SiCl2 on Si(100), changing how the surface is ended"], "slab": "The slab was cut from the bulk crystal, with 7 atomic layers and an H-capped back. The lowest 2 layers and their H are held. Here its cell has 57 Si, 24 H and 2 Cl in all, on 1.18 nm², which makes 0.85 of the added species per nm². This is the flat monohydride, whereas a wafer that was last cleaned in HF is rougher and richer in H.", "definition": "A binding energy is the energy that takes one electron out of that atom's core shell, with the other electrons relaxed and the nuclei held, as in the main line of an X-ray photoelectron spectrum (XPS). It counts from the clean face's vacuum level, with the substrate's own lines held where they are on the clean face, as spectra are aligned in practice. A measured spectrum counts from the sample's Fermi level, and so lies several eV lower, so it's the distances between the lines here, the substrate's included, that compare with one. A shift is this line less the other, so that a positive one is a higher binding energy. Its initial-state part is the change in the depth of the shell's Kohn–Sham level without a hole, and its final-state part is the rest, which is negative where the hole is better screened. Satellites, multiplets and vibrations are left out.", "method": "Plane-wave PAW DFT in VASP 6.6.1, in r²SCAN, HSE06 and PBEsol, all on that one structure, with a cutoff of 450 eV, real-space projectors, Gaussian smearing of 0.05 eV, a shifted 2×2 mesh, and the Coulomb kernel cut off across the vacuum. The PAW files are Si_GW, H and Cl_GW. Each energy is the difference of two self-consistent total energies, with and without the hole (ΔSCF). The hole is spherical and has no spin, and the rest of the core is frozen. The runs have no spin. The electron leaves the slab. Our own classical correction turns the thin slab, with a hole in every cell, into a thick solid with one hole. It treats the hole as a charge in a layered dielectric (after Komsa and Pasquarello, Phys. Rev. Lett. 110, 095505, 2013), whose permittivity is the slab's own answer to a field in r²SCAN. With a hole the bands' fillings are held, with few or no empty bands, so VASP's warnings of too few bands and of their order are expected. The energy is minimised until a step gains under 3 meV, or for at most 16 steps (twice, if those still gain over 30), in PBEsol from the ground state's orbitals, and then in each other functional from the last one's. That aims at the state which grows out of the ground state, though where the hole pulls an empty level down, electrons can drift into it. HSE06 took one point of that mesh, plus r²SCAN's change from there to the whole mesh. Charges are Bader's, from critic2, and count the hole's own. They're only a rough guide to a shift, since a hole makes its atom's basin swell, and the border between two atoms of one element moves easily. So a species' gain of Bader electrons overstates what the hole draws from the slab, most of all where its atom is bonded to the surface. A bond here is a distance within about 0.4 Å of the sum of two covalent radii.", "scale": "The calculation gives only differences, so each functional is made to match one measured line of each element, which no shift depends on: Si 2p3/2 at 107.1 eV in SiH4 gas (our estimate from the 107.3 eV that Ozaki et al., 2016 give for Si 2p, which we take for the doublet's centre); Cl 2p3/2 at 207.39 eV in HCl gas (as given by Beach, 1985).", "known_errors": "Our lab check was on bare and ended faces of Si, Ge, diamond and SiC, small organic molecules on Si and Ge, and bare III–V faces. r²SCAN missed 31 measured shifts between two lines of one element in one sample by 0.12 eV on average, or 25% of their mean size (HSE06 by 0.12 eV and PBEsol by 0.14 eV), and by 0.6 at most, and had the right sign in 24 of the 25 of 0.2 eV or more. It missed 6 distances between lines of unlike elements by 0.17 eV on average, or 0.06% (HSE06 by 0.16 eV and PBEsol by 0.24 eV), and by 0.3 at most. In a change of those from one species or surface to another it missed by 0.23 eV, or 25% of the changes' mean size. That met our own marks. It had no case like this one, with such a species on this sort of substrate, so these values' errors may be larger. On the molecules by which we chose the PAW files, r²SCAN's shifts differed on average from those of all-electron PySCF, whose whole core relaxes, by 0.18 eV for Si (7%; 6 molecules; 0.11 eV in the final-state part alone) and 0.09 eV for Cl (3%; 7 molecules; 0.03 eV in the final-state part alone). In tests on a few insulators and semiconductors, a line moved by 0.03 eV on average and 0.16 at most with the holes twice as far apart, at the same coverage (21 holes, in PBEsol); by 0.03 eV on average and 0.10 at most with a thicker slab (9 holes, in PBEsol); by 0.01 eV on average and 0.08 at most with a finer k-mesh (15 holes, in PBEsol); by 0.03 eV on average and 0.13 at most with a cutoff of 600 eV and exact projectors (9 holes, in r²SCAN). No shift of a surface species from a free molecule was checked against measurements, and such a one also has the error of the face's vacuum level. The lines are for this coverage, and include the field of the species in the other cells. In three PBEsol tests outside metals, a quarter of the coverage moved a line by 0.14 to 0.37 eV, or 14 to 27% of the species' change to the vacuum level. A line also depends on its structure: bonds 0.02 Å shorter moved one molecule's Hf 4f by 0.22 eV.", "substrate": {"about": "Its own lines are of a hole on one atom near the clean slab's middle, which is only 4 Å under its outermost atoms, moved by their initial-state shifts to the mean of that element's atoms there.", "binding_energy_eV": {"Si 2p3/2": {"r²SCAN": 103.85, "HSE06": 103.91, "PBEsol": 103.99}}, "standard_deviation_of_those_atoms'_levels_in_r²SCAN_eV": {"Si": 0.17}, "electronic_permittivity_in_the_slab's_middle_in_r²SCAN": 11.3, "change_of_the_vacuum_level_from_the_clean_face's_in_r²SCAN_eV": 0.28}, "lines": [{"line": "Si 2p3/2", "atom": "Si1", "which_is": "Si in Cl2Si, bonded to 2 Cl, and to 2 Si of the surface", "atoms_like_it_with_itself": 1, "bond_lengths_ang": {"Cl": [2.06, 2.09], "surface Si": [2.25, 2.36]}, "height_over_the_clean_face's_outermost_heavy_atom_ang": 1.0, "binding_energy_eV": {"r²SCAN": 105.72, "HSE06": 105.8, "PBEsol": 105.68}, "shifts": [{"from": "the substrate's own line", "eV": {"r²SCAN": 1.87, "HSE06": 1.89, "PBEsol": 1.69}, "initial-state_part_in_r²SCAN_eV": 1.37, "final-state_part_in_r²SCAN_eV": 0.5}, {"from": "free SiCl2's Si bonded to 2 Cl", "eV": {"r²SCAN": -3.51, "HSE06": -3.63, "PBEsol": -3.55}, "initial-state_part_in_r²SCAN_eV": -0.56, "final-state_part_in_r²SCAN_eV": -2.95}], "in_r²SCAN": {"bader_charge_without_and_with_the_hole_e": [0.97, 0.27], "species'_gain_of_bader_electrons_with_the_hole": 1.09, "correction_for_the_hole's_images_already_included_eV": 2.49}}, {"line": "Cl 2p3/2", "atom": "Cl2", "which_is": "Cl in Cl2Si, bonded to Si", "atoms_like_it_with_itself": 2, "bond_lengths_ang": {"Si": [2.09]}, "height_over_the_clean_face's_outermost_heavy_atom_ang": 2.4, "binding_energy_eV": {"r²SCAN": 203.92, "HSE06": 203.89, "PBEsol": 203.89}, "shifts": [{"from": "free SiCl2's Cl bonded to Si", "eV": {"r²SCAN": -2.22, "HSE06": -2.21, "PBEsol": -2.26}, "initial-state_part_in_r²SCAN_eV": -0.34, "final-state_part_in_r²SCAN_eV": -1.88}], "in_r²SCAN": {"bader_charge_without_and_with_the_hole_e": [-0.75, -0.03], "species'_gain_of_bader_electrons_with_the_hole": 0.59, "range_of_the_like_atoms'_initial-state_shifts_from_this_one_eV": [0.0, 0.18], "correction_for_the_hole's_images_already_included_eV": 2.71}}, {"line": "Si 2p3/2", "atom": "Si3", "which_is": "surface Si bonded to 3 Si, and to Si of the species", "atoms_like_it_with_itself": 1, "bond_lengths_ang": {"Si": [2.33, 2.37, 2.38], "species Si": [2.36]}, "height_over_the_clean_face's_outermost_heavy_atom_ang": -1.1, "binding_energy_eV": {"r²SCAN": 103.86, "HSE06": 103.93, "PBEsol": 104.0}, "shifts": [{"from": "the substrate's own line", "eV": {"r²SCAN": 0.01, "HSE06": 0.02, "PBEsol": 0.01}, "initial-state_part_in_r²SCAN_eV": -0.05, "final-state_part_in_r²SCAN_eV": 0.06}], "in_r²SCAN": {"bader_charge_without_and_with_the_hole_e": [-0.05, -1.5], "correction_for_the_hole's_images_already_included_eV": 2.34}}, {"line": "Si 2p3/2", "atom": "Si4", "which_is": "surface Si bonded to H and 2 Si, and to Si of the species", "atoms_like_it_with_itself": 1, "bond_lengths_ang": {"H": [1.49], "Si": [2.35, 2.39], "species Si": [2.25]}, "height_over_the_clean_face's_outermost_heavy_atom_ang": 0.6, "binding_energy_eV": {"r²SCAN": 104.02, "HSE06": 104.08, "PBEsol": 104.12}, "shifts": [{"from": "the substrate's own line", "eV": {"r²SCAN": 0.17, "HSE06": 0.17, "PBEsol": 0.13}, "initial-state_part_in_r²SCAN_eV": -0.15, "final-state_part_in_r²SCAN_eV": 0.32}], "in_r²SCAN": {"bader_charge_without_and_with_the_hole_e": [0.95, -0.77], "correction_for_the_hole's_images_already_included_eV": 2.43}}], "agreement_of_the_functionals": {"shifts_whose_sign_they_agree_on": 4, "shifts_whose_sign_they_disagree_on": 0, "other_shifts_within_0.1_eV_of_zero_in_one_or_more": 1, "their_mean_span": "0.08 eV, or 5% of the shifts' mean size"}, "clean_face's_top_atoms'_binding_energies_in_r²SCAN_eV": ["Si bonded to H and 3 Si, 0.0 Å deep: 104.12", "Si bonded to 4 Si, 1.2 Å deep: 103.87"], "structure": {"about": "In Å, with z along the outward normal. The atoms with lines are numbered, and the rest of the species and the slab's nearest atoms follow.", "cell_ang": [[10.872, 0.0, 0.0], [0.0, 10.872, 0.0], [0.0, 0.0, 22.0]], "atoms": ["Si1 0.00 0.00 0.00", "Cl2 -1.48 0.23 1.45", "Si3 -0.68 -0.77 -2.12", "Si4 0.64 2.12 -0.38", "Cl 1.27 -1.41 0.78", "H 1.17 2.85 0.81", "Si -2.54 -1.69 -1.05", "Si 2.15 2.26 -2.18", "Si -1.80 0.72 -3.58", "Si 0.86 -2.03 -3.42", "Si -1.43 3.19 -0.91", "H 3.88 -2.20 0.43", "H -2.17 -2.21 0.29", "H -1.95 3.75 0.36", "H -4.49 0.48 0.43", "Si 3.15 4.03 -1.04", "H 3.54 3.64 0.34", "Si -0.43 4.83 -2.24", "H 1.02 6.04 0.40", "Si -4.08 0.16 -0.97", "Si 4.16 -2.53 -0.99", "Si 0.85 3.48 -3.69"]}, "run_times": ["the ground state of a slab in VASP, in PBEsol and then r²SCAN, with its answer to a field (83 atoms): 345 s on 16 vCPUs (Intel Xeon).", "the ground state of a slab in VASP, in PBEsol and then r²SCAN and then HSE06 (83 atoms): 546 s on 16 vCPUs (AMD EPYC).", "a core hole of a slab in VASP, in PBEsol and then r²SCAN, 4 runs (83 atoms): 191 to 366 s each on 16 vCPUs (AMD EPYC, Intel Xeon).", "a core hole of a slab in VASP, in PBEsol and then r²SCAN and then HSE06, 4 runs (83 atoms): 218 to 341 s each on 16 vCPUs (AMD EPYC, Intel Xeon)."]}